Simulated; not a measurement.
{"formula": "Y2Be2GeO7", "space_group": "P-42_1m", "property": "Bader charges", "method": {"name": "r²SCAN, with Bader's analysis of the density", "program": "our DFT code", "known_error": "In our tests on over 100 crystals, our DFT code's and VASP's mean charges of an element differed by 0.01 e in the median, and by about 0.3 e at most, in perchlorates, where our DFT code's match a calculation with all the electrons."}, "notes": ["Sites are numbered by element in the order of the structure's list, and are given only where an element's atoms differ by 0.05 e or more.", "A Bader charge is not an oxidation state: in a salt it's usually smaller, and in an alloy it also counts how the atoms share the space.", "Our own script averages the atoms' charges, and gives any maximum of the density on a bond between two like atoms of a non-metal or metalloid to those atoms.", "The remaining notes are on the crystal's structure and ground state.", "The gap in r²SCAN is typically 20 to 30% too narrow, by our tests."], "structure": {"cell": {"a": 7.393, "c": 4.785}, "sites": [["Y", "4e", 0.1585, 0.6585, 0.4949], ["Be", "4e", 0.3648, 0.8648, 0.0479], ["Ge", "2a", 0, 0, 0], ["O", "2c", 0, 0.5, 0.8138], ["O", "4e", 0.3577, 0.8577, 0.7182], ["O", "8f", 0.0814, 0.1711, 0.7842]], "relaxed_in": "r²SCAN", "starting_structure": "a measured one from the Crystallography Open Database"}, "values": {"mean_charges_e": {"Y": 2.29, "Be": 1.75, "Ge": 2.49, "O": -1.51}, "charges_of_unlike_sites_e": {"O1": -1.61, "O2": -1.56, "O3": -1.46}, "mean_basin_volumes_Å3": {"Y": 12.4, "Be": 1.3, "Ge": 7.1, "O": 13.7}}, "ground_state": {"method": "r²SCAN", "program": "our DFT code", "energy_above_hull_meV_per_atom": 0, "magnetic_order": "none"}, "run_times": {"this_property": ["Our DFT code, r²SCAN single point with Bader charges (24 atoms, 144 k-points): 35 s on 4 vCPUs (AMD EPYC)."]}}